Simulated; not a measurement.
{"formula": "Be4B", "space_group": "P4/nmm", "property": "the elastic constants, and the bulk, shear and Young's moduli", "method": {"name": "small strains, starting from the crystal as relaxed in revTPSS", "program": "VASP 6.6.1", "run_in": "revTPSS", "as_run": ["VASP strained the relaxed crystal, in revTPSS."], "in_general": "The cell is strained slightly along each independent direction, its atoms are relaxed, and the elastic constants are read from the stresses, in the ground state's own method and magnetic order. The moduli are Hill's means for a dense polycrystal at 0 K. They say how a perfect crystal gives at first, and nothing of when it yields or breaks. Our DFT code, VASP or ABINIT gives the forces and stresses, and our own scripts fit the constants to them. Outside our DFT code they also relax the atoms, and they correct VASP's stress for its cutoff."}, "notes": ["VASP strained the relaxed crystal, in revTPSS."], "values": {"bulk_modulus_in_GPa": 140, "shear_modulus_in_GPa": 152, "Young's_modulus_in_GPa": 335}, "structure": {"origin_choice": 2, "cell": {"a": 3.337, "c": 7.007}, "sites": [["Be", "2a", 0.75, 0.25, 0], ["Be", "2c", 0.25, 0.25, 0.4817], ["Be", "4f", 0.75, 0.25, 0.3042], ["B", "2c", 0.25, 0.25, 0.1684]], "relaxed_in": "revTPSS", "starting_structure": "a measured one from the Crystallography Open Database"}, "notes_on_the_results": {"notes": ["Elastic constants in GPa (atoms relaxed under strains of about 2%, x along a and y in the plane of a and b): C₁₁ = 377, C₁₂ = −13.6, C₁₃ = 55.5, C₃₃ = 308, C₄₄ = 175, C₆₆ = 108.", "A polycrystal, by Hill's mean: bulk modulus 140 GPa, shear modulus 152 GPa, Young's modulus 335 GPa, Poisson's ratio 0.10."]}, "run_times": {"this_calculation": ["The learned potential PET-OMat, finite-difference Hessian to precondition DFT's relaxation, 4 runs (10 atoms): 9 s each on 4 vCPUs (AMD EPYC), summing to 36 s.", "VASP, revTPSS relaxation in a fixed cell for the elastic constants, 4 runs (10 atoms, 2,312 k-points, 3 steps): 2.0 to 3.9 min each on 16 vCPUs, summing to 12 min.", "Together these used 3.2 vCPU-hours."]}}